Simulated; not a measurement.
{"formula": "LiIn(CN2)2", "space_group": "Pbcn", "property": "effective masses", "method": {"name": "r²SCAN without spin–orbit coupling or phonons, as the bare bands' conductivity masses, averaged over each edge's carriers at 300 K", "program": "The DFT code and BoltzTraP2 26.3.1", "known_error": "In our tests against HSE06 with spin–orbit coupling, r²SCAN's mean masses were 8% off for the electrons of 12 semiconductors and 13% off for the holes of nine, which were mostly too light."}, "notes": ["A carrier's mass is the harmonic mean over directions.", "The distance to the next band is the least at one k-point, among the states within 0.1 eV of the edge.", "Coordinates of k are in the reciprocal axes of the conventional cell.", "The remaining notes are on the crystal's structure and ground state.", "The gap in r²SCAN is typically 20 to 30% too narrow, by our tests."], "structure": {"cell": {"a": 9.567, "b": 6.756, "c": 5.866}, "sites": [["Li", "4c", 0, 0.1135, 0.25], ["In", "4c", 0, 0.6326, 0.25], ["C", "8d", 0.2505, 0.122, 0.5833], ["N", "8d", 0.1241, 0.1286, 0.5905], ["N", "8d", 0.1204, 0.3879, 0.075]], "relaxed_in": "r²SCAN", "starting_structure": "a calculated one from the Materials Project"}, "values": {"electron_mass_mₑ": 1.2, "electron_masses_by_direction_mₑ": {"along a": 0.53, "along b": 2.1, "along c": 7.0}, "electron_density_of_states_mass_mₑ": 3.2, "effective_density_of_conduction_states_at_300_K_per_cm3": 1.5e+20, "conduction_bottom_at": "near k = (0, 0, 0.39)", "distance_to_the_next_conduction_band_eV": 0.0, "hole_mass_mₑ": 1.5, "hole_masses_by_direction_mₑ": {"along a": 1.2, "along c": 1.7, "along b": 1.9}, "hole_density_of_states_mass_mₑ": 7.3, "effective_density_of_valence_states_at_300_K_per_cm3": 4.9e+20, "valence_top_at": "near k = (0.05, 0.5, 0.24)", "distance_to_the_next_valence_band_eV": 0.0}, "ground_state": {"method": "r²SCAN", "program": "dft", "energy_above_hull_meV_per_atom": 0, "magnetic_order": "none"}, "notes_on_the_results": {"notes": ["The valence band comes within 0.02 eV of its top at a point near k = (0, 0, 0.39) too."]}, "run_times": {"this_property": ["r²SCAN single point with band energies, 6 runs (32 atoms, 24 k-points): from 10 s (bands at 36 k-points) to 33 s (bands at 320 k-points) on 16 vCPUs (AMD EPYC), summing to 2.2 min.", "r²SCAN single point with band energies (32 atoms, 24 k-points, bands at 2 k-points): 13 s on 4 vCPUs (AMD EPYC).", "BoltzTraP2, band interpolation and Boltzmann transport (32 atoms, 9 bands, 640 irreducible k-points): 20 s on 4 vCPUs (Intel Xeon).", "Together these used 38 vCPU-minutes."]}}